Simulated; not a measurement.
{"formula": "Sm2FeN3", "space_group": "Immm", "property": "refractive index and optical absorption", "method": {"name": "r²SCAN by independent particles, moved to HSE06's gap, without excitons, local fields, phonons or spin–orbit coupling", "program": "our DFT code", "known_error": "We have no test on magnets or with 4f electrons held in the core, and in our tests on 54 other crystals with direct gaps over 1.2 eV, it missed the refractive index measured below the gap by 3% on average."}, "notes": ["In a magnet one shift for all transitions is crude, and those within an ion's own shell, which colour many such crystals, are missing. The 4f electrons of Sm are held in the core, so every transition from or to them is missing, and the real crystal can absorb light below these onsets.", "HSE06 can open a false gap in a magnetic chalcogenide, pnictide or intermetallic compound of V, Cr, Fe, Co or Ni that is really a metal, or make a real gap far too wide: in one of our tests three times the measured one.", "The onsets share the error of HSE06's gap. In our tests on 44 magnetic insulators of 3d metals, HSE06 missed the measured gap, mostly an edge of absorption, by 0.7 eV on average, and was usually too wide.", "The remaining notes are on the crystal's structure and ground state.", "Sm is calculated as trivalent, with its 4f electrons held in the core, so their moment and levels are left out. Its PAW file is pslibrary's, regenerated with an added f projector that was set by agreement with VASP.", "Sm's empty 4f level may really lie below the conduction band, and narrow the gap.", "r²SCAN can choose the wrong magnetic order, or give one to a crystal that really has none."], "caution": "The crystal's structure or ground state is in some doubt; see the notes after the results.", "values": {"refractive_index_at_long_wavelengths": 3.47, "electronic_permittivity": 12.0, "refractive_index_at_589_nm": 4.48, "refractive_index_at_589_nm_by_polarisation": {"along a": 2.59, "along b": 5.34, "along c": 5.03}, "birefringence_at_long_wavelengths": 0.295, "birefringence_at_589_nm": 2.747, "abbe_number": null, "onset_of_direct_absorption_at_1_per_μm_eV": 1.27, "onset_above_band_gap_eV": 0.09, "onset_of_direct_absorption_at_10_per_μm_eV": 1.52, "direct_absorption_at_589_nm_per_μm": 35, "efficiency_of_an_ideal_solar_cell_0.5_μm_thick_by_direct_absorption_percent": 31.0}, "structure": {"cell": {"a": 3.505, "b": 3.713, "c": 12.427}, "sites": [["Sm", "4i", 0, 0, 0.3517], ["Fe", "2a", 0, 0, 0], ["N", "2d", 0.5, 0, 0.5], ["N", "4i", 0, 0, 0.1588]], "relaxed_in": "r²SCAN", "starting_structure": "a guess, made by putting other elements into another crystal's structure, and relaxing or resizing it with learned potentials"}, "ground_state": {"method": "r²SCAN", "program": "our DFT code", "energy_above_hull_meV_per_atom": 0, "magnetic_order_without_4f_moments": "antiferromagnetic"}, "notes_on_the_results": {"notes": ["Every transition is moved up by 0.40 eV, which makes the least direct gap 1.18 eV, as in HSE06. That is also its band gap.", "The transition across r²SCAN's least direct gap is weak: its Kane energy 2|p|²/m is 0.56 eV, as a mean over polarisations (0.00 along a, 0.00 along b and 1.7 along c). The first transition at that point whose mean Kane energy is 1 eV or more lies 0.40 eV higher.", "Some polarisation reaches 1 per μm at 1.18 eV, and at 1.42 eV all of them do, a spread of 0.24 eV. By axis, it is first reached at 1.42 eV along a, 1.32 eV along b and 1.18 eV along c.", "Up to 8 eV, the mean ε₂, smoothed by 0.1 eV, has peaks of 16 at 2.2 eV and 9.1 at 6.2 eV.", "Light of 589 nm lies above the direct gap, so the index there is the real part of a complex one, which we haven't tested and which can change fast with the wavelength. The mean index doesn't rise from 656 nm to 486, where it is 4.08 and 2.71, so it has no Abbe number.", "Sunlight (AM1.5G) offers 41.0 mA/cm² above the band gap of 1.18 eV, of which a film 500 nm thick on a mirror, with no reflection at its front, absorbs 38.1. With only the radiative loss of a perfect absorber with that gap, a film's efficiency would be 31.0%.", "The remaining notes are on the crystal's structure and ground state.", "Without a U, the gap in r²SCAN of a compound with moments on an open d shell can be several times too narrow."]}, "run_times": {"this_property": ["Our DFT code, HSE06 single point with band energies, 2 runs (12 atoms, 48 k-points, bands at 3 k-points, spin-polarised): 2.5 to 2.7 min each on 16 vCPUs (Intel Xeon).", "Our DFT code, PBEsol+U single point, 2 runs (12 atoms, 20 k-points, spin-polarised): 9 s each on 4 vCPUs (Intel Xeon).", "Our DFT code, PBEsol+U search for the lowest filling of the orbitals (12 atoms, 20 k-points, spin-polarised, light settings): 9 s on 4 vCPUs (Intel Xeon).", "Our DFT code, r²SCAN single point with independent-particle optics (12 atoms, 288 k-points, 119 bands, k·p interpolation between the k-points, spin-polarised): 1.7 min on 16 vCPUs (Intel Xeon).", "Our DFT code, r²SCAN single point with independent-particle optics (12 atoms, 288 k-points, 1 k-point for the optics, 46 empty bands, spin-polarised): 68 s on 16 vCPUs (Intel Xeon).", "Together these used 2.2 vCPU-hours."]}}